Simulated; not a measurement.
{"formula": "TlPrP2Se6", "space_group": "P2_1/c", "property": "refractive index and optical absorption", "method": {"name": "r²SCAN+rVV10 by independent particles, moved to HSE06's gap, without excitons, local fields, phonons or spin–orbit coupling", "program": "our DFT code", "known_error": "We have no test with 4f electrons held in the core, and in our tests on 54 other crystals with direct gaps over 1.2 eV, it missed the refractive index measured below the gap by 3% on average."}, "notes": ["Local fields, which are strong in a molecule or a molecular ion, would lower the index most along its bonds, and can halve the birefringence. If p, d or f levels of Tl form a band edge, spin–orbit coupling mixes them, which can brighten a weak or forbidden transition, though not one that parity forbids, and can shrink the spread between polarisations. The 4f electrons of Pr are held in the core, so every transition from or to them is missing, and the real crystal can absorb light below these onsets.", "The onsets share the error of HSE06's gap. In our tests on six semiconductors with 4f electrons in the core, HSE06's gap was narrower than the measured one, mostly an edge of absorption, by 0.35 eV on average and by up to 0.6.", "Coordinates of k are in the reciprocal axes of the conventional cell.", "The remaining notes are on the crystal's structure and ground state.", "Pr is calculated as trivalent, with its 4f electrons held in the core, so their moment and levels are left out. Its PAW file is pslibrary's, regenerated with an added f projector that was set by agreement with VASP.", "The gap in r²SCAN+rVV10 is usually too narrow, but the 4f levels that are left out, above all Pr's and Tb's, can really lie inside a wide gap, and make the real one narrower still.", "The ground state's values with spin–orbit coupling are our DFT code's without it, plus the changes that VASP finds in r²SCAN, since our DFT code can't add it with our PAW files that hold 4f electrons in the core."], "caution": "The crystal's structure or ground state is in some doubt; see the notes after the results.", "values": {"refractive_index_at_long_wavelengths": 2.75, "electronic_permittivity": 7.58, "refractive_index_at_589_nm": 3.02, "refractive_index_at_589_nm_by_polarisation": {"along b": 2.95, "at 5° from a": 2.97, "nearly perpendicular to the ab plane": 3.14}, "birefringence_at_long_wavelengths": 0.156, "birefringence_at_589_nm": 0.192, "abbe_number": null, "onset_of_direct_absorption_at_1_per_μm_eV": 2.74, "onset_above_band_gap_eV": 0.21, "onset_of_direct_absorption_at_10_per_μm_eV": 3.02, "direct_absorption_at_589_nm_per_μm": 0, "efficiency_of_an_ideal_solar_cell_0.5_μm_thick_by_direct_absorption_percent": 8.1}, "structure": {"cell": {"a": 12.333, "b": 7.716, "c": 11.877, "beta": 109.76}, "sites": [["Tl", "4e", 0.1275, 0.0904, 0.3751], ["Pr", "4e", 0.3488, 0.6033, 0.594], ["P", "4e", 0.2059, 0.6193, 0.2667], ["P", "4e", 0.3216, 0.0976, 0.7545], ["Se", "4e", 0.1045, 0.5173, 0.3687], ["Se", "4e", 0.1249, 0.7124, 0.0834], ["Se", "4e", 0.2094, 0.2097, 0.1381], ["Se", "4e", 0.3268, 0.6835, 0.8669], ["Se", "4e", 0.4078, 0.1941, 0.9373], ["Se", "4e", 0.4479, 0.5259, 0.1851]], "relaxed_in": "r²SCAN+rVV10", "starting_structure": "a calculated one from the Materials Project"}, "ground_state": {"method": "r²SCAN+rVV10", "program": "our DFT code", "energy_above_hull_meV_per_atom": 0, "magnetic_order_without_4f_moments": "none"}, "notes_on_the_results": {"notes": ["Every transition is moved up by 0.47 eV, which makes the least direct gap 2.64 eV, as in HSE06. The band gap in HSE06 is 2.54 eV, and without phonons nothing is absorbed between the two.", "The transition across r²SCAN+rVV10's least direct gap, at a point near k = (0, 0.09, 0), is weak: its Kane energy 2|p|²/m is 0.12 eV, as a mean over polarisations. The first transition at that point whose mean Kane energy is 1 eV or more lies 0.77 eV higher.", "Some polarisation reaches 1 per μm at 2.66 eV, and at 2.79 eV all of them do, a spread of 0.13 eV. The first polarisation lies along b and the last at 43° from a, 90° apart. In between, the strongest absorption falls back to 1.0 per μm, at 2.71 eV.", "Up to 10 eV, the mean ε₂, smoothed by 0.1 eV, has a peak of 12 at 4.8 eV.", "The mean index rises by 0.2887 from 656 to 486 nm, for an Abbe number of 7.0, which doesn't count, since the crystal absorbs at or near those wavelengths.", "Sunlight (AM1.5G) offers 5.8 mA/cm² above the band gap of 2.54 eV, of which a film 500 nm thick on a mirror, with no reflection at its front, absorbs 4.0 by direct transitions. With only the radiative loss of a perfect absorber with that gap, a film's efficiency would be 8.1%.", "The remaining notes are on the crystal's structure and ground state.", "Learned potentials relaxed some other structures of this formula and put them higher, and DFT didn't calculate them, so one may still be lower."]}, "run_times": {"this_property": ["Our DFT code, HSE06 single point with band energies (40 atoms, 9 k-points, bands at 11 k-points): 15 min on 32 vCPUs (AMD EPYC).", "Our DFT code, r²SCAN+rVV10 single point with independent-particle optics (40 atoms, 18 k-points, 470 bands, k·p interpolation between the k-points): 95 s on 16 vCPUs (AMD EPYC).", "Our DFT code, r²SCAN+rVV10 single point with independent-particle optics (40 atoms, 18 k-points, 1 k-point for the optics, 91 empty bands): 83 s on 16 vCPUs (AMD EPYC).", "Together these used 8.6 vCPU-hours."]}}